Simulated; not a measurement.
{"formula": "NaZnPO4", "space_group": "P2_1/c", "property": "point defect", "of": {"defect": "Li on Zn's site"}, "method": {"name": "r²SCAN supercell at one k-point, searched from several starting structures in PBEsol, corrected for its size, and set against HSE06's band edges", "program": "VASP 6.6.1, with our DFT code for the band edges and the permittivity, and pydefect 0.10.1 for the correction", "known_error": "Twenty-four acceptors' levels were 0.26 eV from measured ones on average, and mostly too deep, and localised holes were up to 0.8 eV too deep; formation energies were 0.5 eV off for Schottky and Frenkel pairs, nearly all in halides, and a like calculation of neutral oxygen vacancies was 0.8 eV off."}, "notes": ["Charges from +3 to −1 were calculated, in a supercell of 112 atoms whose images lie 12.4 Å apart. There, at one mean-value k-point, away from Γ, VASP relaxed 17 defect structures with PBEsol, and then, with r²SCAN, the best at each charge that the defect held. A relaxation stops, often at its first step in the second functional, once it is predicted to gain under 4 meV more in the first or 8 meV in the second, and that gain is counted. One that runs out of steps may have up to 50 meV left. The size correction (after Kumagai and Oba) uses a static permittivity of 4.7 to 5.8 by axis.", "The remaining notes are on the crystal's structure and ground state.", "The gap in r²SCAN is typically 20 to 30% too narrow, by our tests."], "caution": "Some of these results are doubtful; see the notes after them.", "structure": {"cell": {"a": 5.201, "b": 9.957, "c": 8.991, "beta": 124.95}, "sites": [["Na", "4e", 0.2007, 0.1164, 0.4841], ["Zn", "4e", 0.3019, 0.6699, 0.5068], ["P", "4e", 0.4202, 0.0983, 0.2195], ["O", "4e", 0.1126, 0.1265, 0.202], ["O", "4e", 0.3055, 0.6441, 0.087], ["O", "4e", 0.4164, 0.1745, 0.0701], ["O", "4e", 0.4724, 0.553, 0.714]], "relaxed_in": "r²SCAN", "starting_structure": "a calculated one from the Materials Project"}, "values": {"host_band_gap_eV": 5.87, "stable_charges": [0, -1], "further_charges_may_be_stable": true, "transition_levels": [{"charges": "0/-1", "above_valence_band_eV": 1.97, "below_conduction_band_eV": 3.9, "kind": "hole localised at the defect"}], "formation_energy_with_fermi_level_at_valence_band_top_eV": {"0": 1.29, "-1": 3.26}, "formation_energy_with_fermi_level_in_mid_gap_eV": 0.33, "growth_for_these_energies": {"favours_the_defect": "most", "chemical_potentials_from_elements_at_0_K_eV": {"Li": -3.49, "Zn": -2.65}, "in_equilibrium_with": ["O₂ gas at 1000 K and 1 bar", "solid Li₃PO₄ from the Materials Project", "solid Na₃LiP₂O₇ from the Materials Project", "solid Na₂ZnP₂O₇ from the Materials Project"]}, "unpaired_electrons": {"0": 1, "-1": 0}, "capture_of_a_carrier": {"charge_before": 0, "captures": "electron", "zero_phonon_line_eV": 3.9, "relaxation_energy_eV": 1.42, "mean_phonon_energy_meV": 82, "huang_rhys_factor": 17.3, "classical_barrier_to_nonradiative_capture_eV": 1.08, "emission_peak_if_radiative_eV": 2.48, "emission_width_at_300_K_eV": 0.84}}, "ground_state": {"method": "r²SCAN", "program": "our DFT code", "energy_above_hull_meV_per_atom": 0, "magnetic_order": "none"}, "notes_on_the_results": {"notes": ["Aligned by the mean electrostatic potential, HSE06's valence-band top lies 0.89 eV below r²SCAN's, and its conduction-band bottom 0.39 eV above r²SCAN's, whose gap is 4.58 eV with the supercell's settings. Unless it is said below, a deep level stays put while those edges move, so its depth changes by that edge's shift.", "At the level (0/−1) the hole is localised on a single O (one with 1 Li, 1 Na and 1 P neighbours). Its energy is taken from the orbital that it empties, in the distorted cell with that orbital filled, since r²SCAN would spread it out, and moves with the valence-band top from r²SCAN to HSE06. It isn't known whether the defect can turn positive, since no starting structure put a second hole into the first one's distortion.", "At a charge of −1, it has 4 O at 1.93 to 2.05 Å, where Zn had 4 O at 1.93 to 1.98 Å. At a charge of 0 the defect has the localised hole. 73% of its orbital is on one O, with 18% on another O nearby. The first O's bond to P, of 1.50 Å, lengthens by 0.08 Å, its bond to Li, of 1.93 Å, lengthens by 0.23 Å, and its bond to Na, of 2.27 Å, lengthens by 0.20 Å.", "At a charge of 0 the defect can capture an electron from the conduction-band bottom, which frees 3.90 eV. The atoms then move, by 2.6 amu^½ Å in mass-weighted distance, and give 1.42 eV to phonons, so the emission peaks at 2.48 eV. Of that relaxation, 0.39 eV is the correction for the cell's size, mostly for the ions' polarisation beyond it. The motion and its forces are only those within the cell. By the forces that set off that motion, the phonons' mean energy is 82 meV, and so the Huang–Rhys factor is 17. That makes the band 0.81 eV wide at half its height in the cold, and 0.84 eV at 300 K. The two states' parabolas cross 1.1 eV up, which is the classical barrier to capture without light. Any error in HSE06's gap passes into these energies. Stiff modes rule the phonons' mean energy, so the Huang–Rhys factor is a lower bound. In our tests in GaN, this method's emission peaks were 0.15 to 0.9 eV too low.", "By this method a hole also traps itself in the perfect crystal, by 0.78 eV, so no more than the rest of its depth binds it to the defect.", "O₂ is taken as no richer than at 1000 K and 1 bar, and all else is at 0 K. With the Fermi level less than 2.60 eV below the conduction-band bottom its energy is below zero, so it would form until it had pushed the Fermi level back.", "Only the nearest neighbours are listed, so longer bonds may be left out. HSE06 often makes so wide a gap too narrow, by a few tenths of an eV or, in the widest, by over 2 eV, so levels may lie further from one edge or both than is given, and one just inside the true gap may be missed. The edges' error also passes into the formation energies of charged states, and of those with a shallow or localised carrier.", "Another form of this crystal is 1 meV per atom lower, so this one may be unstable to a distortion that this supercell can't hold."]}, "run_times": {"this_property": ["Our DFT code, r²SCAN single point (28 atoms, 24 k-points): 13 s on 4 vCPUs (AMD EPYC).", "Our DFT code, HSE06 single point with band energies (28 atoms, 12 k-points, bands at 2 k-points): 97 s on 16 vCPUs (AMD EPYC).", "Our DFT code, r²SCAN single point with band energies (28 atoms, 72 k-points, bands at 4 k-points): 10 s on 16 vCPUs (AMD EPYC).", "Our DFT code, r²SCAN DFPT Γ-point phonons, permittivity and Born charges with their ground state (28 atoms, 24 k-points, further k-points of its own for the field's response): 45 s on 16 vCPUs (AMD EPYC).", "pydefect, finite-size charge corrections, 28 runs: 2 to 3 s each on 4 vCPUs (AMD EPYC), summing to 73 s.", "Its runs, timed or not, include those on the perfect crystal, and any on an element, but not those behind its hull of competing phases."]}}